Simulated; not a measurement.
{"formula": "CsSnCl3", "space_group": "Pm-3m", "property": "the band gap as a Kohn–Sham gap plus an explicit derivative discontinuity", "method": {"name": "the GLLB-SC potential, starting from the crystal as relaxed in r²SCAN+rVV10", "program": "GPAW 26.7.0", "run_in": "GLLB-SC", "in_general": "Kuisma and colleagues' potential (2010) models exact exchange, and jumps when an electron is added. It runs self-consistently on the ground state's structure, in any antiferromagnetic order, without spin–orbit coupling. Against measured gaps (Tran and Blaha's list, 2017), at measured cells, ours err by 0.35 eV without bias for 29 common s–p semiconductors. They average 0.8 eV too high for 19 wide-gap insulators, and 0.9 too low for four copper(I) compounds. GPAW gives the levels and the discontinuity, and our own scripts find the band edges. Any check in JDFTx uses pseudopotentials from an atomic solver of our own, since it can't read GPAW's files."}, "structure": {"cell": {"a": 5.521}, "sites": [["Cs", "1a", 0, 0, 0], ["Sn", "1b", 0.5, 0.5, 0.5], ["Cl", "3c", 0, 0.5, 0.5]], "relaxed_in": "r²SCAN+rVV10", "starting_structure": "a calculated one from the Materials Project"}, "values": {"band_gap_in_GLLB-SC_in_eV": 1.39, "excess_of_the_least_direct_gap_over_the_band_gap_in_GLLB-SC_in_eV": 0}, "notes_on_the_results": {"notes": ["Band gap in GLLB-SC, by GPAW, on the structure that r²SCAN+rVV10 gave: 1.39 eV, direct, at R.", "The Kohn–Sham levels lie 1.02 eV apart, and the derivative discontinuity raises the empty ones by 0.37 eV.", "Band gap in r²SCAN+rVV10 itself, by our DFT code in the ground state: 0.81 eV, direct, at R."]}, "run_times": {"this_calculation": ["GPAW, GLLB-SC ground state and band-edge search (5 atoms, 108 k-points): 48 s on 16 vCPUs (AMD EPYC)."]}}